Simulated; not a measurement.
{"material": "amorphous SiO₂/largely crystalline HfO₂ with an oxide layer of 75% In and 25% Lu", "family": "dipole layers between amorphous silica and largely crystalline hafnia", "design": {"dopant": "In", "codopant": "Lu", "share": 25}, "added_cations_1e14_per_cm2": {"In": 5.44, "Lu": 1.81}, "method": "Learned potentials made this structure. NEP89 quenched the two films, and PET-MAD relaxed them, and then, with every mass set to 25 u, melted the middle of the stack at 5000 K, held it at 3200 K for 4.5 ps, cooled it to 1400 K in 9 ps and then to 100 K, and relaxed it. r²SCAN at 500 eV (PAW, Γ point, dipole correction) then relaxed it for up to 12 steps, towards 0.12 eV/Å. Atoms tagged 0 stayed where the potentials put them, and those tagged 2 moved as one body. The undoped stacks' and crystalline oxides' values were calculated beforehand in the DFT code, with the same PAW files. A threshold shift is the vacuum step of a blank, which is the same stack with a layer of HfO₂, less this stack's.", "check_against_measurements": "This method missed its check: for six elements, differences between mean shifts were 0.32 V off, where 0.25 was allowed and predicting no change gives 0.44. That supports a large change's direction, and not its size. The other quantities are unchecked. No measured shift was compared for In. No measured shift was compared for Lu.", "limits": "There is no silicon channel, gate metal or fixed charge, and the layer was put at the interface by hand. The potentials have no explicit long-range electrostatics. PET-MAD's energies favour large dipoles more than r²SCAN's do, so it probably exaggerates differences between layers. The slab's free faces can set its gap. The melt's height is fixed by an assumed volume for each oxide, which the added thickness mostly repeats.", "note": "This is one small glass. Its step scatters from glass to glass by 0.6 to 1.2 V, depending on the layer, so only the mean of many is a prediction. A state's shares are as the DFT code divides it among the atoms, and another division would give other shares.", "zero_of_the_shifts": "The blank only adds HfO₂ to HfO₂, which should shift nothing, yet its vacuum step lies 0.26 ± 0.05 V from that of the stack with no layer, for an unknown cause. So the zero of these shifts is unsure by about that much, and those from the blank were mostly more negative than the measured ones. This layer's mean shift is negative from the blank and positive from the stack with no layer, so the calculation doesn't show which way it moves a threshold.", "threshold_shift_of_all_cells_V": {"mean": -0.205, "standard_error": 0.072, "cells": 127, "mean_from_the_stack_with_no_layer": 0.057}, "r2SCAN": {"vacuum_step_hafnia_less_silica_eV": -1.107, "slab_gap_eV": 2.851, "highest_filled_state_shares": {"O": 0.95, "Si": 0.0, "Hf": 0.05, "In": 0.0, "Lu": 0.0}, "lowest_empty_state_shares": {"O": 0.55, "Si": 0.03, "Hf": 0.05, "In": 0.35, "Lu": 0.02}, "threshold_shift_V": -0.038, "largest_force_left_eV_per_angstrom": 0.099, "dopants": {"In": {"effective_coordination_number": 4.7, "oxygen_bond_angstrom": 2.122, "share_of_its_oxygens_on_Si": 0.39, "share_of_its_oxygens_on_Hf": 0.65}, "Lu": {"effective_coordination_number": 5.87, "oxygen_bond_angstrom": 2.238, "share_of_its_oxygens_on_Si": 0.25, "share_of_its_oxygens_on_Hf": 0.75}}, "Si_O_Si_bridges": 41, "oxygens_on_one_Si": 14, "O_O_bonds": 0}, "structure_from_the_learned_potentials": {"cell_angstrom": [10.5, 10.5, 29.0], "elements": "O O O O O O O O O Si O O Si Si O Si Si Si O O O O O O O Si O O O O O Si O O O O O O O O O O Si Si Si O Si O O O Si O O O Si Si O O Si Si Si O Si O Si Si O O Si O Si Si O Hf O O Hf Hf Hf O O Hf Hf O O O O Hf O O O O Hf Hf Hf Hf Hf O O O O Hf Hf O O O Hf O Hf O O O Hf Hf O O Hf O O Hf O Hf O O O Hf Hf O O O O O O Hf O O O O O O O O O O O O O O In Lu O O In O In In In O Lu O In O O O", "tags": "01101110110101000101001000100111001000011100110111111101000100000100111121112212122111121122111111222112222212221121222222121221111122122212111111111111111111111111", "positions_angstrom": [[2.528, 2.356, 7.81], [1.217, 6.576, 18.69], [9.706, 0.43, 10.507], [9.384, 2.866, 5.537], [1.712, 3.499, 13.544], [0.994, 5.455, 15.198], [0.665, 1.116, 12.552], [5.701, 1.542, 8.196], [5.362, 3.98, 9.305], [2.503, 8.351, 9.783], [9.777, 0.232, 5.807], [2.649, 7.708, 11.274], [1.121, 2.605, 8.584], [1.078, 0.25, 13.84], [4.651, 5.591, 5.268], [5.046, 5.304, 8.422], [5.757, 1.38, 6.583], [10.098, 9.564, 9.739], [10.267, 6.33, 7.623], [9.122, 4.951, 9.893], [6.161, 8.542, 7.925], [0.676, 4.146, 8.428], [3.881, 2.342, 12.582], [8.3, 8.687, 6.256], [2.06, 7.514, 8.408], [2.782, 2.344, 6.192], [10.462, 0.142, 15.017], [6.246, 7.569, 5.482], [6.214, 5.723, 7.39], [9.263, 8.374, 10.478], [1.218, 9.403, 9.834], [0.696, 3.949, 14.76], [2.756, 3.814, 5.504], [6.211, 10.37, 6.108], [7.553, 2.715, 9.766], [10.495, 1.789, 7.743], [9.468, 9.701, 8.262], [2.093, 6.323, 6.098], [4.251, 1.66, 5.97], [5.256, 1.583, 10.612], [1.212, 2.117, 10.12], [6.568, 8.674, 10.519], [6.706, 8.83, 6.428], [8.045, 3.649, 6.124], [4.902, 1.154, 12.111], [3.804, 3.094, 15.116], [3.29, 5.213, 6.086], [8.375, 9.276, 12.782], [9.568, 2.844, 11.468], [4.008, 8.971, 9.461], [2.942, 2.484, 13.859], [5.041, 6.616, 9.413], [7.483, 4.141, 11.984], [7.671, 6.901, 12.054], [1.117, 7.121, 7.137], [8.387, 3.739, 10.728], [1.428, 1.684, 5.543], [7.371, 4.934, 5.296], [9.78, 4.975, 8.389], [0.064, 1.619, 11.15], [6.162, 5.963, 5.785], [6.855, 2.518, 6.147], [9.676, 9.382, 6.691], [8.59, 4.231, 7.564], [10.389, 1.69, 6.111], [5.463, 8.21, 9.352], [3.717, 4.89, 7.616], [0.492, 8.458, 6.446], [6.975, 6.888, 13.531], [9.578, 3.75, 14.521], [5.965, 2.482, 9.475], [7.935, 8.36, 11.411], [3.4, 9.106, 23.732], [5.471, 6.204, 18.469], [6.462, 7.638, 17.697], [6.296, 1.274, 12.979], [1.651, 2.706, 23.302], [1.651, 7.955, 23.3], [2.461, 7.661, 19.797], [6.902, 6.666, 23.669], [4.923, 2.381, 18.159], [3.4, 5.291, 22.202], [5.151, 7.954, 23.301], [3.227, 8.069, 15.176], [10.363, 0.246, 20.209], [2.125, 4.482, 17.511], [8.185, 1.272, 14.733], [10.404, 0.041, 22.201], [2.192, 2.522, 19.189], [1.222, 8.986, 18.965], [10.398, 3.856, 23.726], [5.15, 9.421, 21.912], [1.71, 4.475, 19.399], [8.443, 4.708, 19.155], [7.013, 9.506, 17.324], [6.863, 10.155, 14.131], [9.734, 8.62, 14.605], [5.252, 10.011, 18.209], [10.402, 6.667, 23.668], [3.402, 1.416, 23.674], [1.651, 4.17, 21.91], [5.049, 0.926, 19.552], [9.604, 1.804, 16.211], [8.653, 9.425, 21.908], [1.653, 1.444, 21.72], [8.654, 6.696, 21.714], [8.651, 2.704, 23.295], [10.402, 9.108, 23.726], [10.118, 7.928, 18.106], [6.898, 3.855, 23.722], [5.148, 1.442, 21.714], [6.902, 1.415, 23.665], [8.688, 0.942, 19.396], [1.534, 0.594, 19.164], [5.151, 6.693, 21.717], [6.161, 8.27, 13.767], [5.149, 2.705, 23.296], [8.65, 4.173, 21.907], [8.656, 1.445, 21.712], [10.4, 5.29, 22.2], [1.653, 6.692, 21.717], [6.901, 0.038, 22.2], [6.816, 5.511, 19.996], [3.401, 3.858, 23.728], [2.614, 0.427, 17.388], [6.9, 5.29, 22.2], [3.401, 0.04, 22.206], [10.363, 1.179, 17.958], [8.996, 3.551, 17.175], [6.813, 4.934, 17.565], [7.864, 2.803, 19.363], [3.344, 10.476, 20.085], [1.654, 9.419, 21.908], [8.652, 7.957, 23.297], [5.685, 10.143, 15.733], [3.401, 6.665, 23.672], [10.401, 1.416, 23.672], [5.148, 4.171, 21.906], [3.316, 5.593, 20.001], [6.901, 9.106, 23.725], [8.728, 9.304, 18.477], [9.115, 6.227, 17.829], [10.313, 4.762, 20.018], [7.812, 1.0, 17.406], [2.458, 0.969, 14.342], [1.133, 9.152, 13.496], [4.356, 10.19, 12.482], [6.882, 0.245, 20.05], [8.515, 5.209, 15.972], [2.912, 2.548, 17.07], [3.711, 7.692, 18.27], [4.352, 5.641, 16.802], [3.236, 8.546, 13.08], [6.881, 3.648, 15.32], [7.755, 2.88, 13.521], [6.787, 2.827, 17.328], [3.876, 9.412, 16.672], [5.921, 5.705, 13.672], [2.298, 6.438, 16.569], [8.177, 9.274, 15.587], [5.135, 4.732, 15.193], [0.944, 2.725, 15.857], [8.348, 6.784, 14.558], [0.202, 7.991, 16.228]]}, "structure_after_r2SCAN": {"cell_angstrom": [10.5, 10.5, 29.0], "elements": "O O O O O O O O O Si O O Si Si O Si Si Si O O O O O O O Si O O O O O Si O O O O O O O O O O Si Si Si O Si O O O Si O O O Si Si O O Si Si Si O Si O Si Si O O Si O Si Si O Hf O O Hf Hf Hf O O Hf Hf O O O O Hf O O O O Hf Hf Hf Hf Hf O O O O Hf Hf O O O Hf O Hf O O O Hf Hf O O Hf O O Hf O Hf O O O Hf Hf O O O O O O Hf O O O O O O O O O O O O O O In Lu O O In O In In In O Lu O In O O O", "tags": "01101110110101000101001000100111001000011100110111111101000100000100111121112212122111121122111111222112222212221121222222121221111122122212111111111111111111111111", "positions_angstrom": [[2.528, 2.356, 7.81], [0.703, 6.715, 18.506], [9.597, 0.48, 10.454], [9.384, 2.866, 5.537], [1.262, 3.596, 13.341], [0.623, 5.605, 14.936], [0.477, 1.173, 12.501], [5.701, 1.542, 8.196], [5.348, 4.005, 9.312], [2.436, 8.383, 9.762], [9.777, 0.232, 5.807], [2.558, 7.731, 11.241], [1.121, 2.605, 8.584], [0.787, 0.334, 13.824], [4.651, 5.591, 5.268], [5.046, 5.304, 8.422], [5.757, 1.38, 6.583], [10.03, 9.594, 9.754], [10.267, 6.33, 7.623], [9.063, 4.999, 9.856], [6.161, 8.542, 7.925], [0.676, 4.146, 8.428], [3.422, 2.426, 12.4], [8.3, 8.687, 6.256], [2.06, 7.514, 8.408], [2.782, 2.344, 6.192], [10.097, 0.262, 14.93], [6.246, 7.569, 5.482], [6.214, 5.723, 7.39], [9.159, 8.429, 10.496], [1.145, 9.425, 9.834], [0.242, 4.108, 14.531], [2.756, 3.814, 5.504], [6.211, 10.37, 6.108], [7.486, 2.687, 9.756], [10.495, 1.789, 7.743], [9.468, 9.701, 8.262], [2.093, 6.323, 6.098], [4.251, 1.66, 5.97], [5.036, 1.675, 10.556], [1.151, 2.124, 10.12], [6.436, 8.809, 10.456], [6.706, 8.83, 6.428], [8.045, 3.649, 6.124], [4.523, 1.288, 12.016], [3.351, 3.314, 14.926], [3.29, 5.213, 6.086], [8.102, 9.379, 12.707], [9.463, 2.925, 11.4], [3.931, 9.008, 9.414], [2.515, 2.625, 13.696], [4.997, 6.643, 9.382], [7.303, 4.264, 11.824], [7.443, 6.992, 11.947], [1.117, 7.121, 7.137], [8.287, 3.795, 10.662], [1.428, 1.684, 5.543], [7.371, 4.934, 5.296], [9.78, 4.975, 8.389], [-0.072, 1.687, 11.094], [6.162, 5.963, 5.785], [6.855, 2.518, 6.147], [9.676, 9.382, 6.691], [8.59, 4.231, 7.564], [10.389, 1.69, 6.111], [5.379, 8.245, 9.309], [3.717, 4.89, 7.616], [0.492, 8.458, 6.446], [6.628, 7.0, 13.358], [9.116, 3.986, 14.339], [5.897, 2.493, 9.468], [7.772, 8.449, 11.336], [2.834, 9.247, 23.526], [4.947, 6.363, 18.284], [5.948, 7.779, 17.49], [5.853, 1.478, 12.957], [1.084, 2.847, 23.096], [1.085, 8.096, 23.094], [1.93, 7.802, 19.632], [6.336, 6.806, 23.463], [4.392, 2.528, 17.944], [2.834, 5.432, 21.996], [4.585, 8.095, 23.095], [2.856, 8.176, 15.09], [9.816, 0.38, 20.013], [1.599, 4.624, 17.316], [7.816, 1.398, 14.532], [9.838, 0.182, 21.995], [1.683, 2.67, 18.992], [0.696, 9.127, 18.813], [9.832, 3.997, 23.52], [4.583, 9.562, 21.707], [1.166, 4.615, 19.201], [7.901, 4.846, 18.976], [6.538, 9.63, 17.131], [6.449, 10.271, 13.962], [9.346, 8.779, 14.469], [4.774, 10.2, 17.992], [9.835, 6.808, 23.462], [2.836, 1.557, 23.469], [1.085, 4.311, 21.704], [4.504, 1.089, 19.35], [9.137, 1.953, 16.041], [8.087, 9.566, 21.703], [1.087, 1.584, 21.514], [8.088, 6.837, 21.508], [8.084, 2.845, 23.089], [9.836, 9.249, 23.52], [9.62, 8.058, 17.946], [6.332, 3.996, 23.516], [4.581, 1.583, 21.508], [6.336, 1.556, 23.46], [8.145, 1.07, 19.208], [0.996, 0.75, 18.993], [4.584, 6.834, 21.511], [5.774, 8.375, 13.515], [4.583, 2.846, 23.09], [8.084, 4.314, 21.701], [8.09, 1.586, 21.507], [9.834, 5.431, 21.994], [1.087, 6.833, 21.511], [6.335, 0.179, 21.994], [6.261, 5.652, 19.8], [2.835, 3.998, 23.522], [2.09, 0.567, 17.222], [6.334, 5.431, 21.994], [2.835, 0.18, 22.0], [9.857, 1.338, 17.789], [8.51, 3.69, 17.003], [6.3, 5.081, 17.378], [7.322, 2.941, 19.159], [2.818, 10.619, 19.884], [1.088, 9.56, 21.702], [8.086, 8.098, 23.091], [5.235, 10.224, 15.512], [2.834, 6.806, 23.466], [9.835, 1.556, 23.466], [4.582, 4.312, 21.7], [2.763, 5.716, 19.813], [6.335, 9.247, 23.52], [8.226, 9.447, 18.296], [8.599, 6.37, 17.677], [9.769, 4.899, 19.824], [7.308, 1.139, 17.206], [2.131, 1.125, 14.345], [0.839, 9.245, 13.464], [4.039, 10.309, 12.405], [6.33, 0.398, 19.854], [8.035, 5.35, 15.82], [2.395, 2.692, 16.852], [3.224, 7.847, 18.151], [3.847, 5.792, 16.627], [2.99, 8.616, 13.032], [6.393, 3.782, 15.156], [7.31, 3.051, 13.404], [6.272, 2.96, 17.14], [3.397, 9.572, 16.544], [5.589, 5.794, 13.477], [1.787, 6.581, 16.404], [7.759, 9.437, 15.426], [4.687, 4.938, 15.024], [0.456, 2.888, 15.643], [7.926, 6.946, 14.458], [-0.228, 8.085, 16.098]]}, "run_times": ["melt and quench of 2 cells with the learned potential PET-MAD, 64 runs (164 atoms): 2,206 to 5,253 s each on 4 vCPUs (AMD EPYC, Intel Xeon).", "r²SCAN relaxation, 128 runs (164 atoms): 121 to 874 s each on 16 vCPUs (AMD EPYC, Intel Xeon).", "HSE06 single point, 4 runs (164 atoms): 380 to 559 s each on 16 vCPUs (AMD EPYC)."]}